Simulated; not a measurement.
{"formula": "MgRh4Zn2Al", "space_group": "P4/mmm", "property": "electric field gradients and quadrupole couplings", "method": {"name": "r²SCAN", "program": "dft", "known_error": "In our tests on 74 crystals, 83 quadrupole couplings of various elements lay typically 10% from the measured ones, and within 25% four times in five, though small ones can be far off."}, "notes": ["The gradients are for atoms at rest. Vzz is the tensor's principal value of largest size. A coupling is the size of eQVzz/h, for the isotope's tabulated quadrupole moment Q (Stone, IAEA, INDC(NDS)-0833, 2021). A site's number counts its element's sites in the structure's order."], "caution": "Some of these results are doubtful; see the notes after them.", "values": {"sites": {"Mg": {"Vzz_1e21_V_per_m2": 0.06, "asymmetry": 0.0, "isotope": "25Mg", "quadrupole_coupling_size_MHz": 0.304, "highest_NQR_line_MHz": 0.091}, "Rh": {"Vzz_1e21_V_per_m2": 0.48, "asymmetry": 0.64}, "Zn1": {"Vzz_1e21_V_per_m2": -0.41, "asymmetry": 0.0, "isotope": "67Zn", "quadrupole_coupling_size_MHz": 1.22, "highest_NQR_line_MHz": 0.367}, "Zn2": {"Vzz_1e21_V_per_m2": 0.82, "asymmetry": 0.0, "isotope": "67Zn", "quadrupole_coupling_size_MHz": 2.43, "highest_NQR_line_MHz": 0.729}, "Al": {"Vzz_1e21_V_per_m2": 0.06, "asymmetry": 0.0, "Vzz_axis": "along c", "isotope": "27Al", "quadrupole_coupling_size_MHz": 0.197, "highest_NQR_line_MHz": 0.059}}}, "structure": {"cell": {"a": 4.242, "c": 6.03}, "sites": [["Mg", "1a", 0, 0, 0], ["Rh", "4i", 0, 0.5, 0.2586], ["Zn", "1b", 0, 0, 0.5], ["Zn", "1c", 0.5, 0.5, 0], ["Al", "1d", 0.5, 0.5, 0.5]], "relaxed_in": "r²SCAN", "starting_structure": "a calculated one from the Open Quantum Materials Database"}, "ground_state": {"method": "r²SCAN", "program": "dft", "energy_above_hull_meV_per_atom": 2, "magnetic_order": "none"}, "notes_on_the_results": {"notes": ["By Löwdin's projections, Al's p orbital along the axis of Vzz holds 0.82 electrons, and the two across it 0.82 each on average. These counts move charge from anions to cations, so they compare only between sites with like neighbours, and to about 0.03 electron. In our tests an imbalance of under 0.2 electron followed the gradient poorly.", "At Mg, Rh, Zn1 and Zn2, a coarser mesh of k-points may change the gradient by up to a quarter, or by 0.04 × 10²¹ V/m² where it is small."]}, "run_times": {"this_property": ["r²SCAN single point with electric field gradients (8 atoms, 3,528 k-points): 17 s on 16 vCPUs (AMD EPYC).", "r²SCAN single point with electric field gradients (8 atoms, 1,694 k-points): 25 s on 4 vCPUs (AMD EPYC).", "r²SCAN single point (8 atoms, 810 k-points): 20 s on 4 vCPUs (AMD EPYC).", "Together these used 7.5 vCPU-minutes."]}}